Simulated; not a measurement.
{"formula": "Ca3Cu2O4Cl2", "space_group": "I4/mmm", "property": "altermagnetism and spin splitting", "method": {"name": "r²SCAN+U (U = 3 eV on Cu)", "program": "dft", "known_error": "Its classing of a given order agreed with a second analysis for all 137 antiferromagnets in our tests, so it is as sure as the calculated order and structure."}, "notes": ["The remaining notes are on the crystal's structure and ground state.", "In our tests on ten oxides and oxychlorides of divalent Cu, the gap in r²SCAN with a U missed measured ones by 0.4 eV on average, and was from 1.0 too narrow to 0.4 too wide.", "r²SCAN+U can choose the wrong magnetic order, or give one to a crystal that really has none."], "values": {"is_altermagnet": false, "largest_spin_moment_within_a_sphere_μB": 0.57}, "structure": {"cell": {"a": 3.853, "c": 21.43}, "sites": [["Ca", "2a", 0, 0, 0], ["Ca", "4e", 0, 0, 0.1458], ["Cu", "4e", 0, 0, 0.4283], ["O", "8g", 0, 0.5, 0.0741], ["Cl", "4e", 0, 0, 0.2994]], "relaxed_in": "r²SCAN+U (U = 3 eV on Cu)", "starting_structure": "a calculated one from the Materials Project"}, "ground_state": {"method": "r²SCAN+U", "program": "dft", "energy_above_hull_meV_per_atom": 0, "magnetic_order": "antiferromagnetic"}, "notes_on_the_results": {"notes": ["In the calculated order, spins are opposed in all of the Cu–Cu pairs at 3.07 Å and in all at 3.85 Å. The real crystal's pattern can be another.", "It isn't an altermagnet, since a translation takes one spin's atoms to the other's, which makes the two spins' bands the same at every k-point. None of the orders that were searched is one."]}}